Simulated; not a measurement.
{"formula": "CuGaS2", "space_group": "Pmn2_1", "property": "lattice thermal conductivity", "of": {"temperature_K": 600}, "method": {"name": "the phonons' Boltzmann equation with three-phonon, four-phonon and isotope scattering but none by electrons, and wave-like tunnelling between branches, on forces from r²SCAN", "program": "The DFT code, phono3py 4.13 and FourPhonon 1.3, with our own scripts for the force constants", "known_error": "In our tests near 300 K, some in PBEsol, crystals that were too anharmonic for this method or had imaginary modes came out at 0.3 to 4 times the measured value."}, "notes": ["The crystal is taken as perfectly ordered, and any mixing of its elements on one kind of site, as in a solid solution, would usually lower the conductivity, and greatly if their masses differ widely.", "In r²SCAN the crystal has no gap, or one of under 0.1 eV. Heat that electrons carry, which is most of a good metal's, is left out, and so is their scattering of phonons. In our test, InAs, InSb and black phosphorus, whose calculated gaps are under 0.1 eV, came within 13% of their measured conductivities. Cu, TiC and θ-TaN came within 15% of the lattice's part in published calculations that have that scattering, but W was 4 times as high. Al was about 2 to 3.5 times as high as published even without it. TiN, HfN, TaC and NbC, which were checked for their high values, were 4 to 9 times as high as published lattice parts.", "An element's sites are numbered in the order in which the structure lists them.", "The supercells' electrons are smeared by 0.2 eV, which weakens any anomaly that comes from the Fermi surface.", "Wavevectors q are in the reciprocal axes of the conventional cell.", "The remaining notes are on the crystal's structure and ground state.", "r²SCAN puts Cu's and Ag's filled d levels too high, so such a compound's gap is typically 0.6 to 1.1 eV too narrow, and can close."], "caution": "Some of these results are doubtful; see the notes after them.", "values": {"conductivity_W_per_m_K": null}, "structure": {"cell": {"a": 3.779, "b": 7.498, "c": 5.306}, "sites": [["Cu", "2a", 0, 0.1221, 0], ["Ga", "2a", 0, 0.6395, 0.0328], ["S", "2a", 0, 0.3724, 0.2639], ["S", "2a", 0, 0.8817, 0.2641]], "relaxed_in": "r²SCAN", "starting_structure": "a calculated one from the Alexandria database"}, "ground_state": {"method": "r²SCAN", "program": "dft", "energy_above_hull_meV_per_atom": 82, "magnetic_order": "none"}, "notes_on_the_results": {"notes": ["The conductivity isn't settled, since at 600 K the calculated widths of its phonons are on average 8.4% of their frequencies, and we trust this perturbation theory only up to 8%. The fitted force constants give no imaginary phonon.", "The solution itself came to 2.41 W/(m K), as a mean over directions. That and the figures below may be far off, and count as no values. In our tests, crystals that were too anharmonic mostly came out at 0.4 to 0.9 times their measured conductivities, but CuI at 4 times. The force constants were fitted to the forces in 178 randomly displaced supercells, without the long-range forces of Born charges, which need a gap.", "By direction, the solution came to 2.58 W/(m K) along a, 2.44 along b and 2.22 along c.", "The heat capacity is 2.15 MJ/(m³ K). In displacements as large as classical thermal motion's, the cubic forces are 30% of the harmonic ones. The strongest bonds set that figure, which says little of a loosely held atom. Over all the modes, most of which carry little heat, the phonons' widths are on average 8.4% of their frequencies. Four-phonon collisions make 26% of the scattering of those that carry the heat.", "Half of the heat is carried by phonons below 35 cm⁻¹, and nine tenths below 96, in a spectrum that reaches 413 and whose widest gap runs from 330 to 402. Half is carried by free paths of over 50 nm, in modes that hold 0.37% of the heat capacity. Half is carried by phonons that are faster than 2.6 km/s, and half by those that live longer than 17 ps. These medians follow whichever modes still carry the heat, so more scattering can raise them.", "By frequency, in steps of 20 cm⁻¹ from zero, the shares of the heat are 19, 38, 24, 6, 3, 4 and 3%, with 2% above 140. By branch, counted from the lowest at each wavevector, the first 6 carry 41, 32, 12, 2, 1 and 1%, and the other 18 together 11%.", "These are the 8 modes with the largest shares of the heat on this mesh of 1,485 wavevectors, each with its number of equivalent wavevectors, its frequency, speed and lifetime, and their joint share: branch 1 at q = (1/15, 1/9, 1/11), ×8, 21 cm⁻¹, 2.5 km/s, 56 ps, 3.4%; branch 1 at q = (0, 1/9, 0), ×2, 11 cm⁻¹, 2.2 km/s, 260 ps, 3.3%; branch 1 at q = (0, 1/9, 1/11), ×4, 19 cm⁻¹, 2.5 km/s, 88 ps, 2.9%; branch 2 at q = (1/15, 0, 0), ×2, 19 cm⁻¹, 3.3 km/s, 78 ps, 2.8%; branch 2 at q = (0, 1/9, 0), ×2, 17 cm⁻¹, 3.3 km/s, 97 ps, 2.8%; branch 2 at q = (0, 0, 1/11), ×2, 19 cm⁻¹, 3.2 km/s, 76 ps, 2.5%; branch 2 at q = (0, 1/9, 1/11), ×4, 21 cm⁻¹, 2.8 km/s, 55 ps, 2.3%; branch 1 at q = (1/15, 1/9, 0), ×4, 24 cm⁻¹, 3.2 km/s, 38 ps, 2.1%. The modes nearest Γ also stand for the longer waves that the mesh misses, so their shares, and those of the lowest frequencies, depend on the mesh. The four-phonon rates are sampled at random, so the lifetime and share of a mode that is scattered mostly that way can be far off.", "It would be 37% higher without four-phonon scattering, the same with one isotope of each element, and the same by relaxation times, which treat every collision as resisting the flow. Tunnelling between modes gives 9% of it, or 0.21 W/(m K), which is left out of the shares of the heat above. Our own correction for the longest sound waves, which phono3py's mesh samples poorly, gives 14% of the conductivity. In grains of 100 nm, whose walls scatter every phonon, it is 1.55 W/(m K), or 64% as much. That includes 0.21 W/(m K) of tunnelling, which was calculated again with the walls' scattering added to the modes' widths. Of the heat in those grains, tunnelling aside, half is carried below 46 cm⁻¹ and nine tenths below 113, and the lowest three branches carry 77%. With tunnelling, the conductivity within such a grain is 1.79 W/(m K) along a, 1.47 along b and 1.40 along c. Tunnelling isn't calculated again for the mean values without four-phonon scattering and with one isotope of each element, but is held at 0.21 W/(m K).", "By the fitted force constants, the lowest optical mode at Γ is 68 cm⁻¹, moving the atoms mostly along a, with 76% of its kinetic energy on Cu and 22% on S (21% on S2); and the lowest mode of the waves that double the cell, at q = (0, 1/2, 0), is 45 cm⁻¹, moving the atoms mostly along a, with 56% of its kinetic energy on Ga, 29% on S (23% on S1) and 15% on Cu. A mode can be low because its atoms are heavy, so these shares needn't show which atom is held most loosely.", "At 600 K its phonons are strongly damped. Heat then also shifts their frequencies, which is left out, and can change the value by a third or more.", "A separate calculation of its harmonic spectrum, by frozen waves, found no imaginary mode at its own wavevectors.", "The remaining notes are on the crystal's structure and ground state.", "The crystal lies 82 meV per atom above another structure of this formula, a measured one (COD 9009886) in space group I-42d."]}, "run_times": {"this_property": ["Drawing of randomly displaced supercells: 2 s on 4 vCPUs (AMD EPYC).", "r²SCAN single point, 182 runs: from 7 s (24 atoms, 36 k-points) to 39 s (40 atoms, 4×4×4 k-mesh) on 16 vCPUs, summing to 51 min.", "phono3py and FourPhonon, phonon Boltzmann transport with three-phonon scattering and randomly sampled four-phonon processes, after a fit of force constants to given forces (8 atoms, 1,485 three-phonon q-points): 4.6 min on 16 vCPUs (AMD EPYC).", "Together these used 15 vCPU-hours."]}}